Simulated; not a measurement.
{"material": "A free film of monoclinic (P2₁/c) ZrO2 with (-101) faces, 8 layers of cations thick, at its crystal's own lattice, with 1 × (HF taken up) on each face of the cell", "series": ["A free film of monoclinic (P2₁/c) ZrO2 with (-101) faces, 8 layers of cations thick, at its crystal's own lattice, with both faces ended alike. What changes is the ending.", "A free film of a compound in the phase monoclinic (P2₁/c) with (-101) faces, 8 layers of cations thick, at its crystal's own lattice, with 1 × (HF taken up) on each face of the cell. What changes is the compound.", "A free film of ZrO2 with faces that come from the fluorite cube's {110}, 8 layers of cations thick, at its crystal's own lattice, with 1 × (HF taken up) on each face of the cell. What changes is the phase and its face.", "A free film of monoclinic (P2₁/c) ZrO2 with (-101) faces, 8 layers of cations thick, at its crystal's own lattice, with n × (HF taken up) on each face of the cell. What changes is the number n."], "method": "Plane-wave PAW DFT in VASP 6.6.1, with static nuclei and a 600 eV cutoff, on a neutral periodic film of Zr16O32F2H2 with 14 Å of vacuum and a dipole correction. It was cut from the crystal's r²SCAN+rVV10 structure (indexed on a cell of 5.130, 5.234 and 5.291 Å at 90.0°, 99.1° and 90.0°), with a face of 5.234 × 6.760 Å at 90.0°. Energies are on a 2×1 k-mesh that is shifted off Γ. Levels are on a 2×2 one with Γ, which can miss a band's edge, and so are HSE06's energies, as differences from r²SCAN+rVV10's. One-shot HSE06 is HSE06's energy and levels on r²SCAN+rVV10's orbitals, without self-consistency. There is no vibrational energy, substrate or electrode. The learned potential PET-MAD, with an electrostatic term of ours, relaxed 423 arrangements of a face on 1 cut of the crystal, with the inside held, and then 31 whole films. With its steps, r²SCAN+rVV10 relaxed 1 structure. No larger cell was searched, and no other phase unless the film fell into it. Every atom was free, with no symmetry. The other functionals' values are single points on that structure and on its crystal's. By our own marks, a film keeps its phase if at most a twentieth of its middle layers' bonds break, as few are new, and as vectors they lie within 0.42 Å of the crystal's on average. A bond that moves by over 1.2 Å counts as broken.", "known_errors": ["We have no measured energy for this sort of ending.", "The crystals' ionisation energies in HSE06, one-shot or self-consistent, against 9 from photoemission on oxides and GaN: 7% off on average (our mark is 10%), and 3 are too large in size; the changes between them are 71% off (mark 50%), and 24 of 27 go the right way. This missed our marks.", "A search with twice the effort, from another seed, found a lower form, by over 0.02 J/m², in 3 of 34 films with an ending or moved ions that keep their phase. The largest gain was 0.09 J/m², or 8% of their mean surface energy.", "The records give the forms so found, but a film with no such start may have missed as much.", "With hydrogen on the faces, the levels depend on which of several nearly tied arrangements is lowest. In 33 of our first 94 watered films with several forms, those within 0.1 eV of each other differed by over 0.5 eV in the vacuum's step, and by up to 1.9 eV, or 30% of an ionisation energy.", "In PBEsol, Quantum ESPRESSO's energies for each area differ from VASP's by 1.1% on average, in 82 of our bare films.", "On average over the 319 of our bare ZrO2 films that had both, one-shot HSE06 differs from self-consistent HSE06 by 0.2% in the energy for each area, +0.05 eV (+0.6%) in the ionisation energy and +0.12 eV (+2.4%) in the gap."], "thickness_at_the_crystal's_density_nm": 1.59, "r²SCAN+rVV10_phase": "Of the 78 bonds that its middle has as cut, it has broken 0, and it has made 0 new. As vectors they lie 0.07 Å from the crystal's. The coordination there is 6.7. So it keeps its phase.", "energies": {"about": "The film's energy over that of its crystal and the gases, for the area of its two faces, so it's their mean. The cell takes up 2 HF, as free molecules at 0 K.", "surface_energy_J_per_m2": {"r²SCAN+rVV10": 0.566, "r²SCAN": 0.361, "PBEsol": 0.347, "LDA": 0.468, "one-shot HSE06": 0.28, "spread_as_percent_of_the_main_value": 51}, "the_compound's_usual_phase": "monoclinic (P2₁/c)", "the_film's_energy_over_that_phase's_crystal_and_the_gases_meV_per_cation": {"r²SCAN+rVV10": 156.1, "r²SCAN": 99.7, "PBEsol": 95.7, "LDA": 129.2, "one-shot HSE06": 77.3}, "coverage": "2.83 × (HF taken up) per nm²", "energy_of_the_change_from_the_bare_film_eV": {"for": "each (HF taken up)", "r²SCAN+rVV10": -2.404, "r²SCAN": -2.438, "PBEsol": -2.197, "LDA": -2.316, "one-shot HSE06": -2.401, "methods_agree_on_the_sign": "yes"}}, "r²SCAN+rVV10_stress": {"about": "The film's stress beyond its crystal's, as the mean of its two faces. It's positive where a face would shrink, and x is along the cell's first axis.", "surface_stress_N_per_m": {"xx": 0.58, "yy": 2.15, "xy": 0.01}}, "levels_eV": {"the_top's_vacuum_over_the_bottom's": {"r²SCAN+rVV10": 0.0, "r²SCAN": 0.0, "PBEsol": 0.0, "LDA": 0.0}, "about_the_edges": "Against the vacuum beside each face. The film's own edges are its last filled and first empty levels, wherever in the film they lie. The crystal's edges are those of the bulk, placed by the mean potential at the middle layers' cations, so they leave out surface states and confinement.", "the_film's_own_edges": {"r²SCAN+rVV10": {"top": {"ionisation_energy": 7.63, "electron_affinity": 3.36}, "bottom": {"ionisation_energy": 7.63, "electron_affinity": 3.35}, "gap": 4.28}, "one-shot HSE06": {"top": {"ionisation_energy": 8.36, "electron_affinity": 2.91}, "bottom": {"ionisation_energy": 8.36, "electron_affinity": 2.91}, "gap": 5.45}}, "the_crystal's_edges": {"r²SCAN+rVV10": {"top": {"ionisation_energy": 7.62, "electron_affinity": 3.47}, "bottom": {"ionisation_energy": 7.62, "electron_affinity": 3.47}, "gap": 4.14}, "one-shot HSE06": {"top": {"ionisation_energy": 8.35, "electron_affinity": 3.04}, "bottom": {"ionisation_energy": 8.35, "electron_affinity": 3.04}, "gap": 5.31}}, "change_in_the_crystal's_ionisation_energy_from_the_bare_film_as_the_faces'_mean": {"r²SCAN+rVV10": 0.95, "one-shot HSE06": 0.94, "methods_agree_on_the_sign": "yes"}}, "r²SCAN+rVV10_structure": {"about": "Coordinations are Hoppe's effective ones, with their weighted bond lengths. An anion's charge is Bader's, with its hydrogens'. A face's anions are those down to 1.2 Å under its outer layer of cations.", "space_group_within_0.05_A": "P2_1", "its_cut_leaves_two_like_faces": true, "the_crystal": {"coordination": 6.7, "bond_A": 2.143, "bader_charge_e": 2.67, "anions": ["4 O on 3 cations at 2.10 Å, -1.31 e", "4 O on 4 cations at 2.21 Å, -1.36 e"]}, "layers_of_cations_from_the_top": {"coordination": [5.6, 6.7, 6.7, 6.7, 6.7, 6.7, 6.7, 5.6], "bond_A": [2.091, 2.143, 2.144, 2.143, 2.143, 2.144, 2.143, 2.09], "bader_charge_e": [2.67, 2.68, 2.67, 2.67, 2.67, 2.67, 2.68, 2.67]}, "spacings_between_them_A": [1.872, 2.054, 1.991, 1.984, 1.991, 2.054, 1.872], "their_changes_from_the_crystal's_percent": [-5.5, 3.6, 0.4, 0.1, 0.5, 3.6, -5.5], "each_face's_anions_and_any_foreign_ones_inside": {"top": ["1 F on 1 cation at 1.93 Å, -0.71 e", "4 O on 3 cations at 2.11 Å, -1.31 e", "1 OH on 2 cations at 2.20 Å, -0.68 e"], "bottom": ["1 F on 1 cation at 1.93 Å, -0.71 e", "4 O on 3 cations at 2.11 Å, -1.31 e", "1 OH on 2 cations at 2.20 Å, -0.68 e"]}, "cell_A": [[5.234, 0.0, 0.0], [0.0, 6.76, 0.0], [0.0, 0.0, 32.3]], "fractional_positions": {"F": "0.9544 0.1506 0.7828; 0.4550 0.3689 0.2172", "H": "0.7972 0.7712 0.7733; 0.2980 0.7480 0.2266", "O": "0.8927 0.7941 0.7484; 0.7668 0.3852 0.7171; 0.2423 0.3333 0.7113; 0.2005 0.8897 0.6946; 0.6849 0.0569 0.6820; 0.7525 0.6479 0.6585; 0.2647 0.5796 0.6493; 0.3237 0.1534 0.6293; 0.8300 0.3245 0.6201; 0.7565 0.9050 0.5962; 0.2422 0.8366 0.5889; 0.1691 0.4167 0.5650; 0.6675 0.5821 0.5580; 0.7422 0.1654 0.5347; 0.2566 0.0950 0.5274; 0.3311 0.6775 0.5032; 0.8312 0.8419 0.4968; 0.7566 0.4244 0.4727; 0.2423 0.3539 0.4654; 0.1676 0.9372 0.4420; 0.6694 0.1027 0.4350; 0.7423 0.6828 0.4111; 0.2566 0.6144 0.4038; 0.3301 0.1950 0.3800; 0.8241 0.3660 0.3708; 0.7648 0.9398 0.3507; 0.2527 0.8715 0.3415; 0.1845 0.4624 0.3179; 0.7002 0.6296 0.3055; 0.7424 0.1860 0.2888; 0.2670 0.1340 0.2829; 0.3931 0.7252 0.2516", "Zr": "0.9735 0.1086 0.7239; 0.0315 0.5951 0.7039; 0.5408 0.3491 0.6651; 0.4594 0.8707 0.6468; 0.9586 0.6107 0.5998; 0.0402 0.1290 0.5850; 0.5401 0.8719 0.5392; 0.4585 0.3877 0.5223; 0.9586 0.1316 0.4778; 0.0402 0.6474 0.4608; 0.5403 0.3905 0.4150; 0.4587 0.9087 0.4003; 0.9596 0.6487 0.3532; 0.0409 0.1704 0.3349; 0.5316 0.9242 0.2961; 0.4736 0.4106 0.2761"}}, "run_times": ["a crystal's r²SCAN+rVV10 relaxation in VASP, with steps from PET-MAD (12 atoms): 274 s on 16 vCPUs (AMD EPYC).", "a search of the faces with the learned potential PET-MAD, 5 runs (48 to 52 atoms): 136 to 309 s each on 16 vCPUs (AMD EPYC, Intel Xeon).", "a film's r²SCAN+rVV10 relaxation in VASP, with steps from PET-MAD, 2 runs (48 to 52 atoms): 988 to 1,374 s each on 16 vCPUs (AMD EPYC, Intel Xeon).", "relaxations with the learned potential PET-MAD, 2 runs (48 to 52 atoms): 35 to 42 s each on 8 vCPUs (AMD EPYC, Intel Xeon).", "a film's single points in VASP, in r²SCAN+rVV10, r²SCAN, PBEsol and the LDA, with Bader's charges by critic2, 2 runs (48 to 52 atoms): 662 to 941 s each on 16 vCPUs (AMD EPYC).", "a film's one-shot HSE06 single point in VASP, after one in r²SCAN+rVV10, 2 runs (48 to 52 atoms): 820 to 1,118 s each on 16 vCPUs (AMD EPYC).", "a crystal's single points in VASP, in r²SCAN+rVV10, r²SCAN, PBEsol and the LDA, with Bader's charges by critic2 (12 atoms): 153 s on 8 vCPUs (AMD EPYC).", "a crystal's one-shot HSE06 single point in VASP, after one in r²SCAN+rVV10, 2 runs (12 atoms): 177 to 197 s each on 8 vCPUs (AMD EPYC).", "a crystal's single points in VASP, in r²SCAN+rVV10, r²SCAN, PBEsol and the LDA, with Bader's charges by critic2 (12 atoms): 179 s on 16 vCPUs (AMD EPYC).", "a film's HSE06 single point in VASP, after one in r²SCAN+rVV10 (48 atoms): 4,230 s on 32 vCPUs (Intel Xeon).", "a crystal's HSE06 single point in VASP, after one in r²SCAN+rVV10 (12 atoms): 1,122 s on 16 vCPUs (AMD EPYC).", "a molecule's r²SCAN+rVV10 relaxation in VASP, and its single points in the other functionals (2 atoms): 496 s on 16 vCPUs (AMD EPYC)."]}